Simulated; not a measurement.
{"formula": "VCo3Pt12", "space_group": "P4/mmm", "property": "magnetic ground state among collinear orders", "method": {"name": "r²SCAN", "program": "dft", "known_error": "On metals of V to Ni other than oxides and halides in our tests, it told rightly whether a magnet has a net moment or is an antiferromagnet in 82 of 96, made strong magnets' net moments 14% too large on average, and gave moments to 13 of 22 that have no magnetic order. Its competing phases and elements may have used any of our builds. Put on one zero, their energies agreed within 0.13 meV per atom in nine of ten, but about one magnetic run in fifty ended in another state."}, "notes": ["The moments are spins alone, and a site's is that within a sphere whose radius is about 0.4 of its atom's shortest bond.", "A label such as Co1 counts that element's sites, in the structure's order.", "The values with spin–orbit coupling rest on a further run, with no atom moved and the spins started along c. All the others leave it out.", "The polarisation is averaged over about 0.1 eV.", "Moments that are too large can reverse the polarisation's sign, as they do in iron.", "r²SCAN puts the magnetic metals Cr, Fe and Co too low in energy beside many of their compounds, so one that has been made can seem unstable, most of all where that element is among its competing phases.", "In our tests r²SCAN made most magnetic metals' net moments too large, a few by over half. A weak moment can be several times too large, and even a large one may not be real."], "caution": "Some of these results are doubtful; see the notes after them.", "values": {"magnetic_order": "ferromagnetic", "kind_of_order_is_decided_in_this_method": false, "net_moment_μB_per_formula_unit": 10.52, "magnetisation_T": 0.53, "site_moments_μB": {"V": 1.38, "Co1": 2.3, "Co2": 2.32, "Pt2": 0.31, "Pt3": 0.24, "Pt4": 0.11, "Pt5": 0.3}, "spin_polarisation_at_fermi_level_percent": 7, "with_spin_orbit": {"sizes_of_spin_moments_μB": {"V": 1.35, "Co": 2.31, "Pt": {"from": 0.01, "to": 0.28}}, "net_spin_moment_μB_per_formula_unit": 10.19}, "without_it_on_the_same_k_points": {"sizes_of_spin_moments_μB": {"V": 1.36, "Co": 2.32, "Pt": {"from": 0.01, "to": 0.29}}, "net_spin_moment_μB_per_formula_unit": 10.29}, "list_of_orders": [{"order": "parallel spins", "energy_meV_per_magnetic_atom": 0}, {"order": "spins opposed in none of the Co1–Co2 pairs at 3.84 Å, half of the V–V pairs at 3.88 Å and all of the Co2–V pairs at 3.92 Å", "energy_meV_per_magnetic_atom": 3.2}, {"order": "Co opposed to V (spins opposed in none of the Co1–Co2 pairs at 3.84 Å, none of the V–V pairs at 3.88 Å and all of the Co2–V pairs at 3.92 Å)", "energy_meV_per_magnetic_atom": 8.0}, {"order": "spins opposed in all of the Co1–Co2 pairs at 3.84 Å, none of the V–V pairs at 3.88 Å and none of the Co2–V pairs at 3.92 Å", "energy_meV_per_magnetic_atom": 15.6}]}, "structure": {"cell": {"a": 3.876, "c": 15.507}, "sites": [["V", "1a", 0, 0, 0], ["Co", "1b", 0, 0, 0.5], ["Co", "2g", 0, 0, 0.2525], ["Pt", "1c", 0.5, 0.5, 0], ["Pt", "1d", 0.5, 0.5, 0.5], ["Pt", "2h", 0.5, 0.5, 0.2501], ["Pt", "4i", 0, 0.5, 0.1244], ["Pt", "4i", 0, 0.5, 0.3752]], "relaxed_in": "r²SCAN", "starting_structure": "a calculated one from the Alexandria database"}, "ground_state": {"method": "r²SCAN", "program": "dft", "energy_above_hull_meV_per_atom": 4}, "notes_on_the_results": {"notes": ["By their coarse meshes of k-points, the list's energies can be several meV off.", "The magnetic order is undecided, since the lowest states are too close to rank with confidence. One of them has opposed spins and no net moment, and the values are for another.", "No state is clearly lower than this one, of those found from 16 collinear starts. The list's distances and energies, per V or Co atom, are from rougher runs with fewer k-points, on the structure relaxed from parallel spins. With the two compared states relaxed and with the full k-points, the best other state lies 0.1 meV per V or Co atom lower. That is so slight that parallel spins are shown by convention. The list leaves out further states, from +10.0 up."]}}